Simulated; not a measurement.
{"formula": "Nd2AuP2O", "space_group": "C2/m", "property": "optical response and colour of a metal", "method": {"name": "r²SCAN", "program": "our DFT code", "known_error": "In our tests on 21 metals, its reflectance near 633 nm missed the measured one by 4 percentage points in the median, but by 19 to 28 in copper, TiN and AuAl₂, and in an earlier test by 38 in VN."}, "notes": ["The spectrum is that of independent particles, without local fields or spin–orbit coupling. The free electrons' damping isn't calculated, but taken as 0.1 eV. The transitions between bands are smeared by 0.1 eV, and their lifetimes, which would smooth peaks and dips, are left out.", "A reflectance is a flat surface's at normal incidence, and the colour is that of its mirror reflection in daylight. They and ε are means over polarisations. The film is free-standing and has that mean ε, and the sunlight is AM1.5G. The sphere is far smaller than the wavelength, and a value for a range is a mean over photon energy. The dip is the lowest clear local minimum from 390 to 750 nm, and its place is only rough.", "The 4f electrons of Nd are held in the core, so every transition from or to them is missing.", "The remaining notes are on the crystal's structure and ground state.", "Nd is calculated as trivalent, with its 4f electrons held in the core, so their moment and levels are left out. Its PAW file is pslibrary's, regenerated with an added f projector that was set by agreement with VASP.", "The ground state's values with spin–orbit coupling are our DFT code's without it, plus the changes that VASP finds in r²SCAN, since our DFT code can't add it with our PAW files that hold 4f electrons in the core."], "caution": "The crystal's structure or ground state is in some doubt; see the notes after the results.", "values": {"unscreened_plasma_energy_of_free_electrons_eV": null, "polarisation_of_plasmon_and_onset": "none, as they are those of the mean ε", "lowest_plasmon_eV": null, "interband_onset_eV": null, "reflectance_percent": {"450 nm": 36, "550 nm": 38, "633 nm": 35, "650 nm": 36}, "permittivity_at_633_nm": {"ε1": 10, "ε2": 7.7}, "dip_in_reflectance": {"wavelength_nm": 620, "reflectance_percent": 35}, "interband_ε2": {"0.5 eV": 3.1, "0.75 eV": 8.5, "1 eV": 5.0, "1.25 eV": 3.9, "1.5 eV": 6.6, "2 eV": 7.3, "3 eV": 12, "5 eV": 9.4}, "colour_CIELAB": {"L*": 67, "a*": -3, "b*": 0, "C*": 3}, "sunlight_absorbed_by_an_opaque_piece_percent": 63, "daylight_through_a_10_nm_film_percent": 39, "width_of_hyperbolic_range_eV": 0.0, "absorption_of_a_small_sphere_in_water_um2_per_um3": {"400 to 700 nm": 8.9, "700 to 1350 nm": 2.7}, "mean_interband_ε2_from_800_to_2500_nm": 5.8}, "structure": {"cell": {"a": 15.27, "b": 4.225, "c": 9.926, "beta": 130.83}, "sites": [["Nd", "4i", 0.1326, 0, 0.3132], ["Nd", "4i", 0.1751, 0, 0.7327], ["Au", "4i", 0.4133, 0, 0.1266], ["P", "4i", 0.1456, 0, 0.0261], ["P", "4i", 0.4506, 0, 0.5459], ["O", "4i", 0.2792, 0, 0.631]], "relaxed_in": "r²SCAN", "starting_structure": "a measured one from the Crystallography Open Database"}, "ground_state": {"method": "r²SCAN", "program": "our DFT code", "energy_above_hull_meV_per_atom": 0, "magnetic_order_without_4f_moments": "none"}, "notes_on_the_results": {"notes": ["In this method it is a semimetal, whose few free carriers depend on how the Fermi level is smeared. Their plasma energy comes out about 1.1 eV (1.3 at 52° from c, 1.2 along b and 0.7 at 11° from a), which is too rough to count as a value, and the plasmon gets none either.", "Up to 8 eV, the mean ε₂ of the transitions between bands has local peaks of 8.9 at 0.7 eV, 11 at 1.8 eV and 12 at 3.2 eV. It is already over 1 at 0.3 eV, the lowest energy that is looked at, so no onset is given.", "At 633 nm, depending on the polarisation, the reflectance runs from 32 to 38%, a contrast of 5 points by the unrounded values.", "The absorption of a small sphere of it in water has no strong, clear peak between 0.5 and 5 eV, but rises to 44 μm² per μm³ by 5 eV. The sphere's plasmon needs ε₁ near −3.5 and a small ε₂.", "From 5.24 eV to 6.83 eV, ε₁ is negative for one polarisation and positive for another, and that is the widest of several such stretches. But to count as hyperbolic it has to be larger in size than ε₂ in both, and no such range is 0.05 eV wide. Within that stretch it comes nearest at 6.60 eV, where ε is −0.99 + 6.3i at 17° from c and 0.88 + 5.9i along b.", "The remaining notes are on the crystal's structure and ground state.", "The ground state's bands, in r²SCAN, touch or overlap only slightly, and that functional can close a real gap."]}, "run_times": {"this_property": ["Our DFT code, r²SCAN single point with independent-particle optics (12 atoms, 288 k-points, 90 empty bands): 13 min on 16 vCPUs (AMD EPYC)."]}}